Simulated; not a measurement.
{"formula": "La3Pd2Pt2Ge4", "space_group": "Immm", "property": "Bader charges", "method": {"name": "r²SCAN, with Bader's analysis of the density", "program": "our DFT code", "known_error": "In our tests on over 100 crystals, our DFT code's and VASP's mean charges of an element differed by 0.01 e in the median, and by about 0.3 e at most, in perchlorates, where our DFT code's match a calculation with all the electrons."}, "notes": ["Sites are numbered by element in the order of the structure's list, and are given only where an element's atoms differ by 0.05 e or more.", "A Bader charge is not an oxidation state: in a salt it's usually smaller, and in an alloy it also counts how the atoms share the space.", "Our own script averages the atoms' charges, and gives any maximum of the density on a bond between two like atoms of a non-metal or metalloid to those atoms.", "Electrons between the atoms, as in an electride, count as an atom's unless the density has a maximum there.", "The values leave out spin–orbit coupling."], "values": {"mean_charges_e": {"La": 1.61, "Pd": -0.93, "Pt": -0.92, "Ge": -0.28}, "charges_of_unlike_sites_e": {"Ge1": -0.71, "Ge2": 0.15}, "mean_basin_volumes_Å3": {"La": 22.0, "Pd": 23.8, "Pt": 21.5, "Ge": 19.7}}, "structure": {"cell": {"a": 4.262, "b": 4.398, "c": 25.125}, "sites": [["La", "2a", 0, 0, 0], ["La", "4j", 0.5, 0, 0.3514], ["Pd", "4j", 0.5, 0, 0.0973], ["Pt", "4i", 0, 0, 0.2484], ["Ge", "4i", 0, 0, 0.45], ["Ge", "4j", 0.5, 0, 0.1964]], "relaxed_in": "r²SCAN", "starting_structure": "a calculated one from the Open Quantum Materials Database"}, "ground_state": {"method": "r²SCAN", "program": "our DFT code", "energy_above_hull_meV_per_atom": 57, "magnetic_order": "none"}, "notes_on_the_results": {"notes": ["The remaining notes are on the crystal's structure and ground state.", "The crystal lies 57 meV per atom above another structure of this formula, one built by analogy with a form of La₃Rh₂Pt₂Ge₄, in space group Immm too but with its atoms arranged differently."]}, "run_times": {"this_property": ["Our DFT code, r²SCAN single point with Bader charges (11 atoms, 400 k-points): 81 s on 4 vCPUs (Intel Xeon)."]}}